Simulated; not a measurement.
{"formula": "InS", "space_group": "R3m", "property": "point defect", "of": {"defect": "P on S's site", "site": ["S", "3a", 0, 0, 0.2853]}, "method": {"name": "r²SCAN+rVV10 supercell at one k-point, searched from several starting structures in PBEsol, corrected for its size, and set against HSE06's band edges", "program": "VASP 6.6.1, with our DFT code for the band edges and the permittivity, and pydefect 0.10.1 for the correction", "known_error": "Twenty-four acceptors' levels were 0.26 eV from measured ones on average, and mostly too deep; formation energies were 0.5 eV off for Schottky and Frenkel pairs, nearly all in halides, and a like calculation of neutral oxygen vacancies was 0.8 eV off."}, "notes": ["Only the nearest neighbours are listed, so longer bonds may be left out.", "The remaining notes are on the crystal's structure and ground state.", "The gap in r²SCAN+rVV10 is typically 20 to 30% too narrow, by our tests."], "caution": "Some of these results are doubtful; see the notes after them.", "values": {"host_band_gap_eV": 1.66, "stable_charges": [0, -1], "transition_levels": [{"charges": "0/-1", "above_valence_band_eV": 0.32, "below_conduction_band_eV": 1.33}], "formation_energy_with_fermi_level_at_valence_band_top_eV": {"0": 1.58, "-1": 1.9}, "formation_energy_with_fermi_level_in_mid_gap_eV": 1.07, "growth_for_these_energies": {"favours_the_defect": "most", "chemical_potentials_from_elements_at_0_K_eV": {"P": -0.41, "S": -1.09}, "in_equilibrium_with": ["solid InP from the Materials Project"]}, "unpaired_electrons": {"0": 1, "-1": 0}}, "structure": {"cell": {"a": 3.869, "c": 24.354}, "sites": [["In", "3a", 0, 0, 0], ["In", "3a", 0, 0, 0.1146], ["S", "3a", 0, 0, 0.2853], ["S", "3a", 0, 0, 0.4959]], "relaxed_in": "r²SCAN+rVV10", "starting_structure": "a calculated one from the Open Quantum Materials Database"}, "ground_state": {"method": "r²SCAN+rVV10", "program": "our DFT code", "energy_above_hull_meV_per_atom": 14, "magnetic_order": "none"}, "notes_on_the_results": {"notes": ["Charges from +1 to −1 were calculated, in a supercell of 48 atoms whose images lie 11.4 Å apart. There, at one mean-value k-point, away from Γ, VASP relaxed nine defect structures with PBEsol, and then, with r²SCAN+rVV10, the best at each charge that the defect held. A relaxation stops, often at its first step in the second functional, once it is predicted to gain under 4 meV more in the first or 8 meV in the second, and that gain is counted. One that runs out of steps may have up to 50 meV left. The size correction (after Kumagai and Oba) uses a static permittivity of 6.7 to 9.8 by axis. Of two sites it is on the one that is lowest at a charge of −1, by 0.00 eV in PBEsol. Its other charges were started only there, and on another site its levels may differ.", "Aligned by the mean electrostatic potential, HSE06's valence-band top lies 0.27 eV below r²SCAN+rVV10's, and its conduction-band bottom 0.16 eV above r²SCAN+rVV10's, whose gap is 1.22 eV with the supercell's settings. Unless it is said below, a deep level stays put while those edges move, so its depth changes by that edge's shift.", "At a charge of 0 the hole has a wide orbital made of the band's own states, so that hole's energy is counted from the valence-band top, and moves with it from r²SCAN to HSE06.", "At a charge of −1, it has 3 In at 2.51 Å, where S had 3 In at 2.52 Å, and lies 0.3 Å off the site. At a charge of 0, with one unpaired electron, it has 3 In at 2.50 Å, where S had 3 In at 2.52 Å.", "The following capture's numbers are only for information, and aren't settled, since a carrier has a wide orbital, which so small a cell confines. At a charge of 0 the defect can capture an electron from the conduction-band bottom, which frees 1.33 eV. The atoms then move, by 2.1 amu^½ Å in mass-weighted distance, and give 0.13 eV to phonons, so the emission peaks at 1.20 eV. Of that relaxation, 0.07 eV is the correction for the cell's size, mostly for the ions' polarisation beyond it. The motion and its forces are only those within the cell. They relax too little within the cell for the phonons' energy to be told from noise, but by a classical estimate the band is 0.19 eV wide at half its height at 300 K. As it came, that energy is 23 meV, for a Huang–Rhys factor of 5.7, which is only for information. The two states' parabolas cross 2.8 eV up, which is the classical barrier to capture without light. Any error in HSE06's gap passes into these energies.", "With the Fermi level at the valence-band top, the formation energy is 1.69 eV at a charge of +1. By these runs that charge is never stable, and in a larger cell the defect may not keep it.", "The remaining notes are on the crystal's structure and ground state.", "The crystal lies 14 meV per atom above another structure of this formula, a measured one (COD 1540925) in space group Pnnm."]}, "run_times": {"this_property": ["Our DFT code, r²SCAN single point, 2 runs (4 atoms): 6 s (100 k-points) and 9 s (432 k-points) on 4 vCPUs (AMD EPYC).", "Our DFT code, r²SCAN single point with band energies, 2 runs (4 atoms, 100 k-points): 6 s (bands at 3 k-points) and 9 s (bands at 82 k-points) on 4 vCPUs (AMD EPYC).", "Our DFT code, HSE06 single point with band energies (4 atoms, 196 k-points, bands at 1 k-point): 36 s on 16 vCPUs (AMD EPYC).", "Our DFT code, r²SCAN single point with band energies (4 atoms, 256 k-points, bands at 4 k-points): 6 s on 4 vCPUs (AMD EPYC).", "Our DFT code, r²SCAN DFPT Γ-point phonons, permittivity and Born charges with their ground state (4 atoms, 256 k-points, 1,372-point k-mesh for the density and further k-points of its own for the field's response): 35 s on 16 vCPUs (AMD EPYC).", "pydefect, finite-size charge corrections, 11 runs: 2 to 3 s each on 4 vCPUs (Intel Xeon), summing to 24 s.", "Its runs, timed or not, include those on the perfect crystal, and any on an element, but not those behind its hull of competing phases."]}}